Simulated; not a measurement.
{"series": "A free film of a compound in the phase tetragonal (P4₂/nmc) with (110) faces, 8 layers of cations thick, at its crystal's own lattice, with 2 × (H2O taken up) on each face of the cell", "what_changes": "the compound", "about": "These values are gathered from the members' own records, and the series may have further members that aren't given here. A pair of members is compared in the methods that have both. The methods disagree on it if two put it in opposite orders, each by more than any stated margin, and it's otherwise too close to tell if one is within that margin. Signs are counted likewise. A percentage is null where the mean size is within the margin. Agreement between methods doesn't show that they're right.", "quantities": [{"quantity": "the mean surface energy of its two faces, against free H2O at 0 K, in J/m²", "methods_and_checks": ["Single points, in VASP unless another code is named, on r²SCAN+rVV10 structures that the learned potential PET-MAD searched, at 0 K with static nuclei. One-shot HSE06 is HSE06's energy and levels on r²SCAN+rVV10's orbitals, without self-consistency. r²SCAN+rVV10's adsorption energies of water, with no vibrations, against 10 heats measured on oxides' powders: 39% off on average (our mark is 25%), and 10 are too large in size; the changes between them are 59% off (mark 50%), and 26 of 33 go the right way. This missed our marks. r²SCAN+rVV10's adsorption energies of water and ammonia, with no vibrations, against 6 from thermal desorption off single faces of TiO2 and MgO: 24% off on average (our mark is 25%), and 5 are too large in size; the changes between them are 40% off (mark 50%), and 6 of 6 go the right way. This met our marks. r²SCAN+rVV10's surface energies with water, against 7 measured on powders: 62% off on average (our mark is 25%), and 0 are too large in size; the changes between them are 92% off (mark 50%), and 13 of 17 go the right way. This missed our marks. A search with twice the effort, from another seed, found a lower form, by over 0.02 J/m², in 3 of 34 films with an ending or moved ions that keep their phase. The largest gain was 0.09 J/m², or 8% of their mean surface energy. The records give the forms so found, but a film with no such start may have missed as much."], "members": [{"member": "HfO2", "note": "A film that we count as having left this phase is 0.22 J/m² lower in r²SCAN+rVV10. Any faces with which it leaves its phase are passed over, so its faces needn't be those that it has at other thicknesses. The bare film that its change counts from is only metastable, 0.70 J/m² over one that has left the phase, in r²SCAN+rVV10.", "r²SCAN+rVV10": -0.249, "r²SCAN": -0.286, "PBEsol": -0.331, "LDA": -0.677, "one-shot HSE06": -0.137, "HSE06": -0.141}, {"member": "ZrO2", "note": "The bare film that its change counts from is only metastable, 0.48 J/m² over one that has left the phase, in r²SCAN+rVV10.", "r²SCAN+rVV10": -0.227, "r²SCAN": -0.258, "PBEsol": -0.293, "LDA": -0.627, "one-shot HSE06": -0.113, "HSE06": -0.119}, {"member": "Hf0.5Zr0.5O2", "note": "A film that we count as having left this phase is 0.08 J/m² lower in r²SCAN+rVV10. The bare film that its change counts from is only metastable, 0.56 J/m² over one that has left the phase, in r²SCAN+rVV10.", "r²SCAN+rVV10": -0.24, "r²SCAN": -0.274, "PBEsol": -0.313, "LDA": -0.654, "one-shot HSE06": -0.126, "HSE06": -0.131}], "agreement": {"margin": 0.02, "all methods": {"on_each_member's_sign": {"agree": 3, "disagree": 0}, "on_each_pair's_order": {"agree": 1, "disagree": 0, "too_close_to_tell": 2}}, "r²SCAN against r²SCAN+rVV10": {"on_each_member's_sign": {"agree": 3, "disagree": 0}, "on_each_pair's_order": {"agree": 1, "disagree": 0, "too_close_to_tell": 2}, "mean_difference": -0.034, "mean_absolute_difference_as_percent_of_the_mean_size": 14.2, "mean_absolute_difference_in_changes_between_members_as_percent_of_their_mean_size": null}, "PBEsol against r²SCAN+rVV10": {"on_each_member's_sign": {"agree": 3, "disagree": 0}, "on_each_pair's_order": {"agree": 1, "disagree": 0, "too_close_to_tell": 2}, "mean_difference": -0.0737, "mean_absolute_difference_as_percent_of_the_mean_size": 30.9, "mean_absolute_difference_in_changes_between_members_as_percent_of_their_mean_size": null}, "LDA against r²SCAN+rVV10": {"on_each_member's_sign": {"agree": 3, "disagree": 0}, "on_each_pair's_order": {"agree": 1, "disagree": 0, "too_close_to_tell": 2}, "mean_difference": -0.414, "mean_absolute_difference_as_percent_of_the_mean_size": 173.5, "mean_absolute_difference_in_changes_between_members_as_percent_of_their_mean_size": null}, "one-shot HSE06 against r²SCAN+rVV10": {"on_each_member's_sign": {"agree": 3, "disagree": 0}, "on_each_pair's_order": {"agree": 1, "disagree": 0, "too_close_to_tell": 2}, "mean_difference": 0.113, "mean_absolute_difference_as_percent_of_the_mean_size": 47.5, "mean_absolute_difference_in_changes_between_members_as_percent_of_their_mean_size": null}, "HSE06 against r²SCAN+rVV10": {"on_each_member's_sign": {"agree": 3, "disagree": 0}, "on_each_pair's_order": {"agree": 1, "disagree": 0, "too_close_to_tell": 2}, "mean_difference": 0.108, "mean_absolute_difference_as_percent_of_the_mean_size": 45.4, "mean_absolute_difference_in_changes_between_members_as_percent_of_their_mean_size": null}}}, {"quantity": "the film's energy over the compound's usual crystal, against free H2O at 0 K, in meV per cation", "methods_and_checks": ["Single points, in VASP unless another code is named, on r²SCAN+rVV10 structures that the learned potential PET-MAD searched, at 0 K with static nuclei. One-shot HSE06 is HSE06's energy and levels on r²SCAN+rVV10's orbitals, without self-consistency. r²SCAN+rVV10's adsorption energies of water, with no vibrations, against 10 heats measured on oxides' powders: 39% off on average (our mark is 25%), and 10 are too large in size; the changes between them are 59% off (mark 50%), and 26 of 33 go the right way. This missed our marks. r²SCAN+rVV10's adsorption energies of water and ammonia, with no vibrations, against 6 from thermal desorption off single faces of TiO2 and MgO: 24% off on average (our mark is 25%), and 5 are too large in size; the changes between them are 40% off (mark 50%), and 6 of 6 go the right way. This met our marks. r²SCAN+rVV10's surface energies with water, against 7 measured on powders: 62% off on average (our mark is 25%), and 0 are too large in size; the changes between them are 92% off (mark 50%), and 13 of 17 go the right way. This missed our marks. A search with twice the effort, from another seed, found a lower form, by over 0.02 J/m², in 3 of 34 films with an ending or moved ions that keep their phase. The largest gain was 0.09 J/m², or 8% of their mean surface energy. The records give the forms so found, but a film with no such start may have missed as much."], "members": [{"member": "HfO2", "note": "A film that we count as having left this phase is 0.22 J/m² lower in r²SCAN+rVV10. Any faces with which it leaves its phase are passed over, so its faces needn't be those that it has at other thicknesses. The bare film that its change counts from is only metastable, 0.70 J/m² over one that has left the phase, in r²SCAN+rVV10.", "r²SCAN+rVV10": 77.3, "r²SCAN": 89.5, "PBEsol": 67.8, "LDA": -22.8, "one-shot HSE06": 127.6, "HSE06": 126.1}, {"member": "ZrO2", "note": "The bare film that its change counts from is only metastable, 0.48 J/m² over one that has left the phase, in r²SCAN+rVV10.", "r²SCAN+rVV10": 14.0, "r²SCAN": 26.5, "PBEsol": 18.2, "LDA": -74.7, "one-shot HSE06": 73.3, "HSE06": 70.8}, {"member": "Hf0.5Zr0.5O2", "note": "A film that we count as having left this phase is 0.08 J/m² lower in r²SCAN+rVV10. The bare film that its change counts from is only metastable, 0.56 J/m² over one that has left the phase, in r²SCAN+rVV10.", "r²SCAN+rVV10": 45.8, "r²SCAN": 58.0, "PBEsol": 42.6, "LDA": -49.2, "one-shot HSE06": 100.0, "HSE06": 98.0}], "agreement": {"margin": 3.0, "all methods": {"on_each_member's_sign": {"agree": 0, "disagree": 3}, "on_each_pair's_order": {"agree": 3, "disagree": 0}}, "r²SCAN against r²SCAN+rVV10": {"on_each_member's_sign": {"agree": 3, "disagree": 0}, "on_each_pair's_order": {"agree": 3, "disagree": 0}, "mean_difference": 12.3, "mean_absolute_difference_as_percent_of_the_mean_size": 26.9, "mean_absolute_difference_in_changes_between_members_as_percent_of_their_mean_size": 0.5}, "PBEsol against r²SCAN+rVV10": {"on_each_member's_sign": {"agree": 3, "disagree": 0}, "on_each_pair's_order": {"agree": 3, "disagree": 0}, "mean_difference": -2.83, "mean_absolute_difference_as_percent_of_the_mean_size": 12.3, "mean_absolute_difference_in_changes_between_members_as_percent_of_their_mean_size": 21.6}, "LDA against r²SCAN+rVV10": {"on_each_member's_sign": {"agree": 0, "disagree": 3}, "on_each_pair's_order": {"agree": 3, "disagree": 0}, "mean_difference": -94.6, "mean_absolute_difference_as_percent_of_the_mean_size": 207.0, "mean_absolute_difference_in_changes_between_members_as_percent_of_their_mean_size": 18.0}, "one-shot HSE06 against r²SCAN+rVV10": {"on_each_member's_sign": {"agree": 3, "disagree": 0}, "on_each_pair's_order": {"agree": 3, "disagree": 0}, "mean_difference": 54.6, "mean_absolute_difference_as_percent_of_the_mean_size": 119.5, "mean_absolute_difference_in_changes_between_members_as_percent_of_their_mean_size": 14.2}, "HSE06 against r²SCAN+rVV10": {"on_each_member's_sign": {"agree": 3, "disagree": 0}, "on_each_pair's_order": {"agree": 3, "disagree": 0}, "mean_difference": 52.6, "mean_absolute_difference_as_percent_of_the_mean_size": 115.1, "mean_absolute_difference_in_changes_between_members_as_percent_of_their_mean_size": 12.6}}}, {"quantity": "the film's gap, in eV", "methods_and_checks": ["Single points, in VASP unless another code is named, on r²SCAN+rVV10 structures that the learned potential PET-MAD searched, at 0 K with static nuclei. One-shot HSE06 is HSE06's energy and levels on r²SCAN+rVV10's orbitals, without self-consistency. The crystals' ionisation energies in HSE06, one-shot or self-consistent, against 9 from photoemission on oxides and GaN: 7% off on average (our mark is 10%), and 3 are too large in size; the changes between them are 71% off (mark 50%), and 24 of 27 go the right way. This missed our marks. A search with twice the effort, from another seed, found a lower form, by over 0.02 J/m², in 3 of 34 films with an ending or moved ions that keep their phase. The largest gain was 0.09 J/m², or 8% of their mean surface energy. The records give the forms so found, but a film with no such start may have missed as much. With hydrogen on the faces, the levels depend on which of several nearly tied arrangements is lowest. In 33 of our first 94 watered films with several forms, those within 0.1 eV of each other differed by over 0.5 eV in the vacuum's step, and by up to 1.9 eV, or 30% of an ionisation energy. One-shot gaps are wider than self-consistent ones by 10% in TiO2, 32% in CeO2, and within 5% of them in our other compounds that had both."], "members": [{"member": "HfO2", "note": "A film that we count as having left this phase is 0.22 J/m² lower in r²SCAN+rVV10. Any faces with which it leaves its phase are passed over, so its faces needn't be those that it has at other thicknesses. The bare film that its change counts from is only metastable, 0.70 J/m² over one that has left the phase, in r²SCAN+rVV10.", "r²SCAN+rVV10": 5.18, "one-shot HSE06": 6.06, "HSE06": 5.93}, {"member": "ZrO2", "note": "The bare film that its change counts from is only metastable, 0.48 J/m² over one that has left the phase, in r²SCAN+rVV10.", "r²SCAN+rVV10": 4.6, "one-shot HSE06": 5.85, "HSE06": 5.74}, {"member": "Hf0.5Zr0.5O2", "note": "A film that we count as having left this phase is 0.08 J/m² lower in r²SCAN+rVV10. The bare film that its change counts from is only metastable, 0.56 J/m² over one that has left the phase, in r²SCAN+rVV10.", "r²SCAN+rVV10": 4.82, "one-shot HSE06": 6.09, "HSE06": 5.93}], "agreement": {"margin": 0.05, "all methods": {"on_each_member's_sign": {"agree": 3, "disagree": 0}, "on_each_pair's_order": {"agree": 2, "disagree": 0, "too_close_to_tell": 1}}, "one-shot HSE06 against r²SCAN+rVV10": {"on_each_member's_sign": {"agree": 3, "disagree": 0}, "on_each_pair's_order": {"agree": 2, "disagree": 0, "too_close_to_tell": 1}, "mean_difference": 1.13, "mean_absolute_difference_as_percent_of_the_mean_size": 23.3, "mean_absolute_difference_in_changes_between_members_as_percent_of_their_mean_size": 67.2}, "HSE06 against r²SCAN+rVV10": {"on_each_member's_sign": {"agree": 3, "disagree": 0}, "on_each_pair's_order": {"agree": 2, "disagree": 0, "too_close_to_tell": 1}, "mean_difference": 1.0, "mean_absolute_difference_as_percent_of_the_mean_size": 20.5, "mean_absolute_difference_in_changes_between_members_as_percent_of_their_mean_size": 67.2}}}, {"quantity": "the crystal's ionisation energy through the film's faces, as their mean, in eV", "methods_and_checks": ["Single points, in VASP unless another code is named, on r²SCAN+rVV10 structures that the learned potential PET-MAD searched, at 0 K with static nuclei. One-shot HSE06 is HSE06's energy and levels on r²SCAN+rVV10's orbitals, without self-consistency. The crystals' ionisation energies in HSE06, one-shot or self-consistent, against 9 from photoemission on oxides and GaN: 7% off on average (our mark is 10%), and 3 are too large in size; the changes between them are 71% off (mark 50%), and 24 of 27 go the right way. This missed our marks. A search with twice the effort, from another seed, found a lower form, by over 0.02 J/m², in 3 of 34 films with an ending or moved ions that keep their phase. The largest gain was 0.09 J/m², or 8% of their mean surface energy. The records give the forms so found, but a film with no such start may have missed as much. With hydrogen on the faces, the levels depend on which of several nearly tied arrangements is lowest. In 33 of our first 94 watered films with several forms, those within 0.1 eV of each other differed by over 0.5 eV in the vacuum's step, and by up to 1.9 eV, or 30% of an ionisation energy. One-shot gaps are wider than self-consistent ones by 10% in TiO2, 32% in CeO2, and within 5% of them in our other compounds that had both."], "members": [{"member": "HfO2", "note": "A film that we count as having left this phase is 0.22 J/m² lower in r²SCAN+rVV10. Any faces with which it leaves its phase are passed over, so its faces needn't be those that it has at other thicknesses. The bare film that its change counts from is only metastable, 0.70 J/m² over one that has left the phase, in r²SCAN+rVV10.", "r²SCAN+rVV10": 5.95, "one-shot HSE06": 6.66, "HSE06": 6.65}, {"member": "ZrO2", "note": "The bare film that its change counts from is only metastable, 0.48 J/m² over one that has left the phase, in r²SCAN+rVV10.", "r²SCAN+rVV10": 6.08, "one-shot HSE06": 6.8, "HSE06": 6.8}, {"member": "Hf0.5Zr0.5O2", "note": "A film that we count as having left this phase is 0.08 J/m² lower in r²SCAN+rVV10. The bare film that its change counts from is only metastable, 0.56 J/m² over one that has left the phase, in r²SCAN+rVV10.", "r²SCAN+rVV10": 6.03, "one-shot HSE06": 6.74, "HSE06": 6.72}], "agreement": {"margin": 0.05, "all methods": {"on_each_member's_sign": {"agree": 3, "disagree": 0}, "on_each_pair's_order": {"agree": 2, "disagree": 0, "too_close_to_tell": 1}}, "one-shot HSE06 against r²SCAN+rVV10": {"on_each_member's_sign": {"agree": 3, "disagree": 0}, "on_each_pair's_order": {"agree": 2, "disagree": 0, "too_close_to_tell": 1}, "mean_difference": 0.713, "mean_absolute_difference_as_percent_of_the_mean_size": 11.8, "mean_absolute_difference_in_changes_between_members_as_percent_of_their_mean_size": 7.7}, "HSE06 against r²SCAN+rVV10": {"on_each_member's_sign": {"agree": 3, "disagree": 0}, "on_each_pair's_order": {"agree": 2, "disagree": 0, "too_close_to_tell": 1}, "mean_difference": 0.703, "mean_absolute_difference_as_percent_of_the_mean_size": 11.7, "mean_absolute_difference_in_changes_between_members_as_percent_of_their_mean_size": 23.1}}}, {"quantity": "the energy of the change from the bare film, against free H2O at 0 K, in eV for each (H2O taken up)", "methods_and_checks": ["Single points, in VASP unless another code is named, on r²SCAN+rVV10 structures that the learned potential PET-MAD searched, at 0 K with static nuclei. One-shot HSE06 is HSE06's energy and levels on r²SCAN+rVV10's orbitals, without self-consistency. r²SCAN+rVV10's adsorption energies of water, with no vibrations, against 10 heats measured on oxides' powders: 39% off on average (our mark is 25%), and 10 are too large in size; the changes between them are 59% off (mark 50%), and 26 of 33 go the right way. This missed our marks. r²SCAN+rVV10's adsorption energies of water and ammonia, with no vibrations, against 6 from thermal desorption off single faces of TiO2 and MgO: 24% off on average (our mark is 25%), and 5 are too large in size; the changes between them are 40% off (mark 50%), and 6 of 6 go the right way. This met our marks. r²SCAN+rVV10's surface energies with water, against 7 measured on powders: 62% off on average (our mark is 25%), and 0 are too large in size; the changes between them are 92% off (mark 50%), and 13 of 17 go the right way. This missed our marks. A search with twice the effort, from another seed, found a lower form, by over 0.02 J/m², in 3 of 34 films with an ending or moved ions that keep their phase. The largest gain was 0.09 J/m², or 8% of their mean surface energy. The records give the forms so found, but a film with no such start may have missed as much."], "members": [{"member": "HfO2", "note": "A film that we count as having left this phase is 0.22 J/m² lower in r²SCAN+rVV10. Any faces with which it leaves its phase are passed over, so its faces needn't be those that it has at other thicknesses. The bare film that its change counts from is only metastable, 0.70 J/m² over one that has left the phase, in r²SCAN+rVV10.", "r²SCAN+rVV10": -1.947, "r²SCAN": -1.731, "PBEsol": -1.721, "LDA": -2.286, "one-shot HSE06": -1.489, "HSE06": -1.489}, {"member": "ZrO2", "note": "The bare film that its change counts from is only metastable, 0.48 J/m² over one that has left the phase, in r²SCAN+rVV10.", "r²SCAN+rVV10": -1.872, "r²SCAN": -1.677, "PBEsol": -1.678, "LDA": -2.236, "one-shot HSE06": -1.49, "HSE06": -1.494}, {"member": "Hf0.5Zr0.5O2", "note": "A film that we count as having left this phase is 0.08 J/m² lower in r²SCAN+rVV10. The bare film that its change counts from is only metastable, 0.56 J/m² over one that has left the phase, in r²SCAN+rVV10.", "r²SCAN+rVV10": -1.883, "r²SCAN": -1.667, "PBEsol": -1.67, "LDA": -2.238, "one-shot HSE06": -1.434, "HSE06": -1.438}], "agreement": {"margin": 0.03, "all methods": {"on_each_member's_sign": {"agree": 3, "disagree": 0}, "on_each_pair's_order": {"agree": 1, "disagree": 0, "too_close_to_tell": 2}}, "r²SCAN against r²SCAN+rVV10": {"on_each_member's_sign": {"agree": 3, "disagree": 0}, "on_each_pair's_order": {"agree": 2, "disagree": 0, "too_close_to_tell": 1}, "mean_difference": 0.209, "mean_absolute_difference_as_percent_of_the_mean_size": 11.0, "mean_absolute_difference_in_changes_between_members_as_percent_of_their_mean_size": 28.0}, "PBEsol against r²SCAN+rVV10": {"on_each_member's_sign": {"agree": 3, "disagree": 0}, "on_each_pair's_order": {"agree": 2, "disagree": 0, "too_close_to_tell": 1}, "mean_difference": 0.211, "mean_absolute_difference_as_percent_of_the_mean_size": 11.1, "mean_absolute_difference_in_changes_between_members_as_percent_of_their_mean_size": 42.7}, "LDA against r²SCAN+rVV10": {"on_each_member's_sign": {"agree": 3, "disagree": 0}, "on_each_pair's_order": {"agree": 2, "disagree": 0, "too_close_to_tell": 1}, "mean_difference": -0.353, "mean_absolute_difference_as_percent_of_the_mean_size": 18.6, "mean_absolute_difference_in_changes_between_members_as_percent_of_their_mean_size": 33.3}, "one-shot HSE06 against r²SCAN+rVV10": {"on_each_member's_sign": {"agree": 3, "disagree": 0}, "on_each_pair's_order": {"agree": 1, "disagree": 0, "too_close_to_tell": 2}, "mean_difference": 0.43, "mean_absolute_difference_as_percent_of_the_mean_size": 22.6, "mean_absolute_difference_in_changes_between_members_as_percent_of_their_mean_size": 101.3}, "HSE06 against r²SCAN+rVV10": {"on_each_member's_sign": {"agree": 3, "disagree": 0}, "on_each_pair's_order": {"agree": 1, "disagree": 0, "too_close_to_tell": 2}, "mean_difference": 0.427, "mean_absolute_difference_as_percent_of_the_mean_size": 22.5, "mean_absolute_difference_in_changes_between_members_as_percent_of_their_mean_size": 106.7}}}, {"quantity": "the mean surface stress, in N/m", "methods_and_checks": ["Single points, in VASP unless another code is named, on r²SCAN+rVV10 structures that the learned potential PET-MAD searched, at 0 K with static nuclei. One-shot HSE06 is HSE06's energy and levels on r²SCAN+rVV10's orbitals, without self-consistency. It hasn't been checked against measurements. A search with twice the effort, from another seed, found a lower form, by over 0.02 J/m², in 3 of 34 films with an ending or moved ions that keep their phase. The largest gain was 0.09 J/m², or 8% of their mean surface energy. The records give the forms so found, but a film with no such start may have missed as much."], "members": [{"member": "HfO2", "note": "A film that we count as having left this phase is 0.22 J/m² lower in r²SCAN+rVV10. Any faces with which it leaves its phase are passed over, so its faces needn't be those that it has at other thicknesses. The bare film that its change counts from is only metastable, 0.70 J/m² over one that has left the phase, in r²SCAN+rVV10.", "r²SCAN+rVV10": -0.34}, {"member": "ZrO2", "note": "The bare film that its change counts from is only metastable, 0.48 J/m² over one that has left the phase, in r²SCAN+rVV10.", "r²SCAN+rVV10": -0.22}, {"member": "Hf0.5Zr0.5O2", "note": "A film that we count as having left this phase is 0.08 J/m² lower in r²SCAN+rVV10. The bare film that its change counts from is only metastable, 0.56 J/m² over one that has left the phase, in r²SCAN+rVV10.", "r²SCAN+rVV10": -0.28}]}]}